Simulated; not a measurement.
{"subject": "A step of wet etching: the Si–Si bond of Si(OSiH₃)₂(SiH₃)–SiH₃, attacked in water by peracetic acid, as an oxidant, with 3 further water molecules", "context": "The cluster is a free molecule that stands for one site of silicon under its native oxide, with no lattice to hold it. The etchant is met in mixtures of HF, H₂O₂ and acetic acid. Clusters and etchants are crossed systematically, so this needn't be a workable etch, and one step's rate isn't a film's etch rate.", "cluster_smiles": "[SiH3]O[Si:1]([SiH3])(O[SiH3])[SiH3:2]", "etchant_smiles": "[OH:3][O:4]C(C)=O", "numbered_atoms": "1 is the centre, 2 leaves it, and 3 or an atom like it attacks, and parts from 4. Protons on N, O, S and halogens are free to move, so the names are of the starting forms.", "total_charge": 0, "method": {"search": "A learned potential (OrbMol-v2), with a correction for the solvent that we fitted to DFT, searched at random for the complexes, intermediates and saddles, with protons passing directly or by way of the other molecules. It kept only paths on which the named etchant breaks the named bond, though a water may bind the centre too, and which leave the cluster's other bonds whole. So an attack by another of the molecules, on another bond or on a capping group may be faster. Most of that search ran on a quicker network that we taught to copy the potential, which then refined the lowest. All structures are closed shells, so no path by way of radicals, or of the solid's own electrons and holes, was searched.", "structures_and_vibrations": "B3LYP-D4 in PySCF, in a C-PCM continuum of water with SMD's radii (but at least 2 Å for metals), then converged the lowest candidates, followed each saddle downhill to both its ends by relaxations in short steps, and gave the vibrations, by differences of its forces. Its basis is def2-SVP on H to F, and def2-TZVP on heavier atoms without the main groups' f functions, with diffuse functions on N, chalcogens and halogens. Every structure, vibration and energy here is from DFT or beyond. ", "energies": "Final energies are single points by PySCF, in the def2-TZVPD basis with density fitting, in SMD's continuum of water at 25 °C, with SMD18's radii for Br and I and at least 2 Å for each metal. Elements past Kr have def2's scalar-relativistic core potentials, and there is no other relativity, no spin–orbit coupling and no counterpoise correction. The second continuum is C-PCM, with 1.2 times the van der Waals radii (1.32 Å for H, and at least 2.4 Å for metals) and no surface tensions. The values in a vacuum are on the same structures. There most ions with two or more negative charges don't bind their last electrons, which only the basis holds in. CCSD(T) is a composite estimate of its basis limit in a vacuum, with ωB97M-V's solvation energy added: Hartree–Fock in quadruple zeta, MP2's correlation extrapolated from triple and quadruple zeta (both by PySCF), and Psi4's DLPNO-CCSD(T) less its local MP2 in triple zeta, with its normal cut-offs, but for a tight one on pairs and looser ones on triples. The bases are jun-cc-pV(n+d)Z for H, B to F and Al to Cl, cc-pwCVnZ for the d block, and aug-cc-pwCVnZ less its highest diffuse shell for the heavier p block, with core potentials from Cu on. The d block's outer cores and the heavier p block's d shells are correlated, and other cores are frozen. On 14 small reactions of ours, the local approximation was 0.014 eV (0.6% of their mean size) from canonical CCSD(T) on average, and at most 0.04 eV (3%), and bound every complex a little too weakly.", "charges_and_bond_orders": "Charges, Wiberg's bond orders (both in intrinsic atomic orbitals) and frontier levels are ωB97M-V's in SMD. Atoms are numbered by their lines in that point's own structure, and angles are in degrees.", "free_energies": "A free energy adds to each method's energy the zero-point and thermal terms of a rigid rotor and harmonic oscillator, with Grimme's free-rotor entropy for soft modes, at 1 mol/L. Each state is the lowest arrangement that was found for it, with no symmetry number or entropy of conformers, so values are for one bond. Changes of conformer and of hydrogen bonds, the moves of protons away from an intermediate's centre or within the reactants' and products' complexes, and a metal's uptake of water are all taken to be fast.", "barriers_and_rates": "The barrier is the largest rise in free energy along the path, from the separate reactants, their complex, or any intermediate that is reached before that rise's top. B3LYP-D4, with estimated thermal terms, judges which minima off the path are so reached. But where such a minimum seemed deep enough to raise the barrier, and its way in lay within about 30 kJ/mol of that top, ωB97M-V at 25 °C settles it for all methods. Every method's barrier is along the path that is lowest by ωB97M-V, which needn't be its own lowest. Rates are Eyring's, with no tunnelling or recrossing. The continuum is that of pure water at 25 °C at every temperature, which is a rough stand-in for a hot or concentrated bath, and its own entropy is counted in the energy. Bringing molecules together costs a gas's entropy here, so a barrier from the separate reactants probably grows too fast with temperature, by roughly 15 kJ/mol in 100 K, and these rates give no reliable activation energy."}, "known_errors": "These calculations missed their check against measurements, in every method. On 31 measured rates of molecules in water, ωB97M-V's barriers are 13 kJ/mol (17%) off on average, which is over a hundredfold in rate. It orders 49 of 53 clearly different pairs of molecules' rates rightly, but its differences are about as far off as the measured ones are large. Against 19 etch rates of Si, Ge and their compounds, each taken as one site's barrier, it's 27 kJ/mol (30%) off, and orders only 16 of 21 clear pairs rightly, so it doesn't predict selectivities. Its 22 activation energies are 30 kJ/mol (51%) too low on average. No molecule tested an oxidation, fluoride's attack on Si, or any bond of Si or Ge but Si–O, and nothing tested HfO₂, ZrO₂, a low-k film or any III–V compound but AlN. For Si–Si and Si–H bonds, ωB97M-V's barriers are 4 kJ/mol (5%) off on average against five etch rates of silicon, in baths with no oxidant. In our oxidations by peroxides, ωB97M-V is on average 14 kJ/mol (about 12% of the barrier) above CCSD(T) at 100 highest saddles whose O–O is over 1.7 Å, by up to 49, but on average level with it at 292 shorter ones. So a barrier with a long O–O is probably too high, and its choice between two mechanisms with unlike O–O lengths is unreliable. The products' complex is the lowest oxidised form that was found, which may lie further steps beyond the last saddle. In our own tests, three new searches in place of the one, with an earlier and less thorough way of following them up, moved 102 barriers by 4 kJ/mol (6%) on average, 13 of them by over 10, and by at most 26. Converging and vibrating the structures again in a triple-zeta basis on every atom moved 21 smaller cases' barriers by 1.2 kJ/mol (1.4%) on average, and by at most 4. The forces leave out the grid's response. Adding it, on a finer grid, moved 34 structures' free energies by 0.3 kJ/mol on average (0.4% of a typical barrier), and by at most 3.", "separate_reactants": {"about": "The zero of every level is the cluster alone at 1 mol/L, and the etchant together with its waters at 1 mol/L, each in the continuum.", "cluster": {"centre": "Si3", "centre's_charge": 1.06, "centre's_neighbours": [{"atoms": "Si3–Si5", "group": "SiH₃, which leaves", "length_ang": 2.352, "bond_order": 0.93, "charge": 0.34}, {"atoms": "Si3–O2", "group": "O(Si)", "length_ang": 1.648, "bond_order": 0.73, "charge": -1.01, "hydrogen_bonds_accepted": 0, "angle_from_the_leaving_atom": 110}, {"atoms": "Si3–Si4", "group": "SiH₃", "length_ang": 2.352, "bond_order": 0.93, "charge": 0.34, "angle_from_the_leaving_atom": 115}, {"atoms": "Si3–O6", "group": "O(Si)", "length_ang": 1.649, "bond_order": 0.73, "charge": -1.01, "hydrogen_bonds_accepted": 0, "angle_from_the_leaving_atom": 107}], "highest_filled_eV": -9.104, "lowest_empty_eV": 0.824}, "etchant_with_its_waters": {"molecules": "C₂H₄O₃ + 3 H₂O", "highest_filled_eV": -11.032}}, "mechanism": "oxidation in several steps", "lowest_path_found": [{"point": "the reactants' complex", "molecules": "Si₅H₁₂O₂ + C₂H₄O₃ + 3 H₂O", "free_energy_at_25_C_kJ_per_mol": {"ωB97M-V": 27.8, "PBE0-D3(BJ)": 32.4, "r²SCAN-D4": 28.8, "LC-ωPBE-D3(BJ)": 30.7, "ωB97M-V in C-PCM": 33.4}, "energy_without_thermal_terms_by_ωB97M-V_kJ_per_mol": -39.9, "centre": "Si3", "centre's_charge": 1.04, "centre's_neighbours": [{"atoms": "Si3–Si7", "group": "SiH₃, which leaves", "length_ang": 2.355, "bond_order": 0.93, "charge": 0.34}, {"atoms": "Si3–O2", "group": "O(Si)", "length_ang": 1.643, "bond_order": 0.73, "charge": -1.0, "hydrogen_bonds_accepted": 0, "angle_from_the_leaving_atom": 106}, {"atoms": "Si3–Si4", "group": "SiH₃", "length_ang": 2.356, "bond_order": 0.93, "charge": 0.35, "angle_from_the_leaving_atom": 112}, {"atoms": "Si3–O5", "group": "O(Si)", "length_ang": 1.665, "bond_order": 0.71, "charge": -0.99, "hydrogen_bonds_accepted": 1, "angle_from_the_leaving_atom": 109}]}, {"point": "saddle 1", "what": "Between the two ends of its descents, Si3–O8 forms, H33 moves from O8 to O13, H36 moves from O13 to O15 and H37 moves from O15 to O14.", "unstable_mode_per_cm": "546i", "that_mode_mostly_changes": ["O13–H36", "O15–H36"], "free_energy_at_25_C_kJ_per_mol": {"ωB97M-V": 71.4, "PBE0-D3(BJ)": 70.5, "r²SCAN-D4": 59.6, "LC-ωPBE-D3(BJ)": 71.4, "ωB97M-V in C-PCM": 81.4}, "energy_without_thermal_terms_by_ωB97M-V_kJ_per_mol": 6.2, "centre": "Si3", "centre's_charge": 1.05, "centre's_neighbours": [{"atoms": "Si3–Si7", "group": "SiH₃, which leaves", "length_ang": 2.353, "bond_order": 0.91, "charge": 0.32}, {"atoms": "Si3–O2", "group": "O(Si)", "length_ang": 1.747, "bond_order": 0.55, "charge": -1.03, "hydrogen_bonds_accepted": 0, "angle_from_the_leaving_atom": 98}, {"atoms": "Si3–Si4", "group": "SiH₃", "length_ang": 2.35, "bond_order": 0.92, "charge": 0.33, "angle_from_the_leaving_atom": 125}, {"atoms": "Si3–O5", "group": "O(Si)", "length_ang": 1.695, "bond_order": 0.66, "charge": -0.98, "hydrogen_bonds_accepted": 1, "angle_from_the_leaving_atom": 116}, {"atoms": "Si3–O8", "group": "O(O)", "length_ang": 2.019, "bond_order": 0.33, "charge": -0.49, "hydrogen_bonds_accepted": 1, "angle_from_the_leaving_atom": 85}], "other_changing_bonds": [{"atoms": "O8–H33", "length_ang": 1.551, "bond_order": 0.17}, {"atoms": "O13–H33", "length_ang": 1.023, "bond_order": 0.66}, {"atoms": "O13–H36", "length_ang": 1.223, "bond_order": 0.41}, {"atoms": "O14–H37", "length_ang": 1.565, "bond_order": 0.18}, {"atoms": "O15–H36", "length_ang": 1.195, "bond_order": 0.43}, {"atoms": "O15–H37", "length_ang": 1.025, "bond_order": 0.66}]}, {"point": "intermediate 1", "what": "an adduct", "molecules": "Si₅C₂H₁₅O₅⁻ + H₃O⁺ + 2 H₂O", "free_energy_at_25_C_kJ_per_mol": {"ωB97M-V": 71.1, "PBE0-D3(BJ)": 72.4, "r²SCAN-D4": 64.2, "LC-ωPBE-D3(BJ)": 72.9, "ωB97M-V in C-PCM": 78.0}, "energy_without_thermal_terms_by_ωB97M-V_kJ_per_mol": -1.1, "centre": "Si3", "centre's_charge": 1.05, "centre's_neighbours": [{"atoms": "Si3–Si7", "group": "SiH₃, which leaves", "length_ang": 2.35, "bond_order": 0.91, "charge": 0.32}, {"atoms": "Si3–O2", "group": "O(Si)", "length_ang": 1.741, "bond_order": 0.55, "charge": -1.03, "hydrogen_bonds_accepted": 0, "angle_from_the_leaving_atom": 98}, {"atoms": "Si3–Si4", "group": "SiH₃", "length_ang": 2.359, "bond_order": 0.92, "charge": 0.33, "angle_from_the_leaving_atom": 123}, {"atoms": "Si3–O5", "group": "O(Si)", "length_ang": 1.71, "bond_order": 0.64, "charge": -0.97, "hydrogen_bonds_accepted": 1, "angle_from_the_leaving_atom": 117}, {"atoms": "Si3–O8", "group": "O(O)", "length_ang": 2.012, "bond_order": 0.34, "charge": -0.51, "hydrogen_bonds_accepted": 1, "angle_from_the_leaving_atom": 84}]}, {"point": "saddle 2", "what": "Between the two ends of its descents, Si7–O8 forms, Si3–Si7 breaks and O8–O9 breaks.", "unstable_mode_per_cm": "440i", "that_mode_mostly_changes": ["O8–O9", "Si7–O8"], "free_energy_at_25_C_kJ_per_mol": {"ωB97M-V": 88.1, "PBE0-D3(BJ)": 81.4, "r²SCAN-D4": 48.4, "LC-ωPBE-D3(BJ)": 106.3, "ωB97M-V in C-PCM": 98.9}, "energy_without_thermal_terms_by_ωB97M-V_kJ_per_mol": 15.3, "centre": "Si3", "centre's_charge": 1.16, "centre's_neighbours": [{"atoms": "Si3–Si7", "group": "SiH₃, which leaves", "length_ang": 2.425, "bond_order": 0.73, "charge": 0.33}, {"atoms": "Si3–O2", "group": "O(Si)", "length_ang": 1.715, "bond_order": 0.63, "charge": -0.97, "hydrogen_bonds_accepted": 1, "angle_from_the_leaving_atom": 122}, {"atoms": "Si3–Si4", "group": "SiH₃", "length_ang": 2.358, "bond_order": 0.89, "charge": 0.3, "angle_from_the_leaving_atom": 125}, {"atoms": "Si3–O5", "group": "O(Si)", "length_ang": 1.738, "bond_order": 0.54, "charge": -1.02, "hydrogen_bonds_accepted": 0, "angle_from_the_leaving_atom": 88}, {"atoms": "Si3–O8", "group": "O(O)", "length_ang": 1.77, "bond_order": 0.55, "charge": -0.53, "hydrogen_bonds_accepted": 1, "angle_from_the_leaving_atom": 74}], "other_changing_bonds": [{"atoms": "Si7–O8", "length_ang": 2.583, "bond_order": 0.14}, {"atoms": "O8–O9", "length_ang": 1.609, "bond_order": 0.76}]}, {"point": "the products' complex", "molecules": "Si₅H₁₂O₃ + C₂H₄O₂ + 3 H₂O", "free_energy_at_25_C_kJ_per_mol": {"ωB97M-V": -526.4, "PBE0-D3(BJ)": -499.1, "r²SCAN-D4": -510.1, "LC-ωPBE-D3(BJ)": -517.6, "ωB97M-V in C-PCM": -520.9}, "energy_without_thermal_terms_by_ωB97M-V_kJ_per_mol": -596.0, "centre": "Si3", "centre's_charge": 1.53, "centre's_neighbours": [{"atoms": "Si3–Si7", "group": "SiH₃(O), which leaves", "length_ang": 3.086, "bond_order": 0, "charge": 1.01}, {"atoms": "Si3–O2", "group": "O(Si)", "length_ang": 1.623, "bond_order": 0.74, "charge": -1.0, "hydrogen_bonds_accepted": 0}, {"atoms": "Si3–Si4", "group": "SiH₃", "length_ang": 2.335, "bond_order": 0.9, "charge": 0.31}, {"atoms": "Si3–O5", "group": "O(Si)", "length_ang": 1.625, "bond_order": 0.74, "charge": -1.0, "hydrogen_bonds_accepted": 0}, {"atoms": "Si3–O8", "group": "O(Si)", "length_ang": 1.648, "bond_order": 0.7, "charge": -1.0, "hydrogen_bonds_accepted": 1}]}], "barrier": {"at_25_C_kJ_per_mol": {"ωB97M-V": 88.1, "PBE0-D3(BJ)": 81.4, "r²SCAN-D4": 64.2, "LC-ωPBE-D3(BJ)": 106.3, "ωB97M-V in C-PCM": 98.9}, "range_over_the_methods_kJ_per_mol": 42.1, "that_range_as_percent_of_ωB97M-V's_barrier": 48, "by_ωB97M-V_it_runs": "from the separate reactants to saddle 2", "its_parts_by_ωB97M-V_kJ_per_mol": {"energy_in_a_vacuum": 21.9, "the_continuum": -6.7, "zero_point_energy": 7.8, "thermal_enthalpy": -4.6, "minus_T_times_entropy": 69.6}, "the_same_rise_by_the_structures'_B3LYP-D4_kJ_per_mol": 78.3}, "rates": [{"celsius": 25, "barrier_by_ωB97M-V_kJ_per_mol": 88.1, "log10_of_the_rate_per_second_with_1_mol_per_L_of_etchant": {"ωB97M-V": -2.6, "PBE0-D3(BJ)": -1.5, "r²SCAN-D4": 1.5, "LC-ωPBE-D3(BJ)": -5.8, "ωB97M-V in C-PCM": -4.5}, "log10_of_the_dilute_rate_constant_from_the_separate_reactants_by_ωB97M-V_L_per_mol_s": -2.6}, {"celsius": 80, "barrier_by_ωB97M-V_kJ_per_mol": 100.3, "log10_of_the_rate_per_second_with_1_mol_per_L_of_etchant": {"ωB97M-V": -2.0, "PBE0-D3(BJ)": -1.0, "r²SCAN-D4": 1.6, "LC-ωPBE-D3(BJ)": -4.7, "ωB97M-V in C-PCM": -3.6}}], "net_reaction": {"about": "That bond's reaction with the neutral reagent, between separate molecules in the continuum with no explicit water, each at 1 mol/L but for water, which is pure. The path's own products may differ from these, as by taking up water. Against eight measured equilibria, ωB97M-V's net reactions are 28 kJ/mol (109%) too favourable for the four in which HF replaces a borate's OH, and 6 (47%) off on average for the rest.", "smiles": "CC(=O)OO + [SiH3]O[Si]([SiH3])([SiH3])O[SiH3] >> CC(=O)O + [SiH3]O[Si]([SiH3])(O[SiH3])O[SiH3]", "free_energy_at_25_C_kJ_per_mol": {"ωB97M-V": -552.8, "PBE0-D3(BJ)": -522.8, "r²SCAN-D4": -531.4, "LC-ωPBE-D3(BJ)": -542.3, "CCSD(T)": -558.9, "ωB97M-V in C-PCM": -552.4}, "energy_without_thermal_terms_by_ωB97M-V_kJ_per_mol": -561.0}, "starts_in_the_search": 7006, "series": ["Si–SiH₃, with SiH₃ or OSiH₃ on the centre, in which what changes is the number of OSiH₃ groups on the centre", "Si(OSiH₃)₂(SiH₃)–SiH₃ with each etchant"], "structures_ang": {"the separate cluster": ["Si -1.706 1.631 1.574", "O -1.235 0.445 0.529", "Si -0.069 -0.113 -0.492", "Si -0.745 -2.263 -1.166", "Si 0.263 1.429 -2.237", "O 1.358 -0.213 0.325", "Si 2.158 -0.848 1.620", "H -3.151 1.456 1.841", "H -0.941 1.516 2.838", "H -1.461 2.963 0.967", "H 0.276 -2.874 -2.057", "H -2.034 -2.189 -1.905", "H -0.927 -3.140 0.023", "H 0.695 2.743 -1.688", "H -0.995 1.623 -3.004", "H 1.313 0.931 -3.165", "H 1.735 -0.152 2.859", "H 1.857 -2.296 1.738", "H 3.609 -0.651 1.402"], "the reactants' complex": ["Si -2.360 1.846 1.072", "O -0.890 2.402 0.574", "Si 0.509 2.148 -0.248", "Si 0.093 1.328 -2.417", "O 1.442 1.071 0.613", "Si 1.975 0.968 2.185", "Si 1.616 4.226 -0.299", "O -0.869 -0.668 -0.071", "O -1.905 -1.424 -0.698", "C -1.434 -2.326 -1.589", "C -2.564 -3.005 -2.297", "O -0.251 -2.524 -1.781", "O -0.587 -1.969 2.155", "O 2.083 -1.528 -0.550", "O 1.915 -2.937 1.787", "H -2.201 0.834 2.140", "H -3.089 3.015 1.622", "H -3.131 1.289 -0.062", "H 1.055 0.262 -2.793", "H -1.293 0.819 -2.561", "H 0.268 2.458 -3.372", "H 2.492 2.290 2.613", "H 0.858 0.563 3.069", "H 3.052 -0.042 2.220", "H 2.950 4.090 -0.944", "H 0.813 5.196 -1.090", "H 1.808 4.781 1.068", "H 1.230 -1.795 -0.954", "H -2.605 -2.605 -3.323", "H -2.350 -4.081 -2.356", "H -3.526 -2.829 -1.802", "H 0.326 -2.361 2.108", "H -0.759 -1.152 0.817", "H 2.055 -2.476 0.919", "H 1.921 -0.615 -0.244", "H -0.572 -1.367 2.914", "H 1.925 -3.883 1.577"], "saddle 1": ["Si 0.358 4.341 -0.614", "O 0.640 2.743 -0.512", "Si -0.006 1.145 -0.232", "Si -0.266 0.801 -2.543", "O 1.427 0.583 0.478", "Si 2.685 1.443 1.121", "Si -1.737 1.742 1.245", "O -0.523 -0.756 0.208", "O -1.742 -1.180 -0.403", "C -1.599 -2.318 -1.100", "C -2.889 -2.723 -1.745", "O -0.545 -2.924 -1.196", "O -0.187 -1.875 2.496", "O 2.011 -2.044 -0.388", "O 1.911 -2.969 2.017", "H -0.979 4.626 -1.204", "H 0.417 4.986 0.725", "H 1.393 4.966 -1.479", "H -0.734 -0.523 -3.028", "H -1.208 1.825 -3.080", "H 1.055 1.060 -3.185", "H 3.521 0.455 1.846", "H 3.512 2.087 0.074", "H 2.205 2.467 2.080", "H -1.382 1.306 2.626", "H -1.986 3.212 1.306", "H -3.032 1.094 0.903", "H 1.868 -1.103 -0.145", "H -3.732 -2.112 -1.399", "H -2.773 -2.604 -2.834", "H -3.073 -3.786 -1.534", "H -0.890 -2.526 2.657", "H -0.398 -1.420 1.604", "H 2.626 -2.591 2.556", "H 1.116 -2.326 -0.687", "H 0.875 -2.453 2.313", "H 2.061 -2.652 1.053"], "intermediate 1": ["Si 0.800 4.201 -1.126", "O 0.933 2.633 -0.718", "Si 0.113 1.134 -0.387", "Si -0.084 0.516 -2.655", "O 1.449 0.524 0.488", "Si 2.723 1.397 1.113", "Si -1.674 2.004 0.866", "O -0.628 -0.641 0.208", "O -1.684 -1.126 -0.621", "C -1.459 -2.370 -1.051", "C -2.580 -2.877 -1.902", "O -0.448 -3.005 -0.780", "O -0.997 -1.524 2.733", "O 1.726 -2.097 0.405", "O 1.406 -2.702 2.830", "H -0.436 4.455 -1.914", "H 0.766 5.067 0.083", "H 1.971 4.597 -1.950", "H -1.405 0.937 -3.203", "H 0.956 1.226 -3.451", "H 0.065 -0.937 -2.936", "H 3.449 0.439 1.981", "H 3.643 1.876 0.057", "H 2.243 2.532 1.933", "H -1.478 1.681 2.309", "H -1.820 3.486 0.769", "H -2.977 1.407 0.459", "H 0.873 -2.406 -0.044", "H -3.415 -2.168 -1.943", "H -2.187 -3.049 -2.916", "H -2.918 -3.843 -1.500", "H -1.113 -0.744 3.297", "H -0.908 -1.165 1.812", "H 0.493 -2.309 2.928", "H 1.644 -1.089 0.429", "H 1.307 -3.652 2.995", "H 1.651 -2.407 1.403"], "saddle 2": ["Si 0.380 -0.762 3.121", "O 0.331 -0.528 1.470", "Si -0.998 0.100 0.588", "Si -1.003 2.459 0.588", "O -2.082 -0.160 1.920", "Si -3.450 0.314 2.674", "Si -2.447 -1.310 -0.751", "O -0.201 -0.056 -0.985", "O 1.176 0.771 -1.072", "C 1.487 1.177 -2.288", "C 0.495 1.029 -3.397", "O 2.614 1.661 -2.427", "O 1.276 -2.254 -1.813", "O 4.096 0.408 -0.379", "O 2.482 -1.467 0.298", "H -0.007 0.464 3.855", "H 1.801 -1.071 3.416", "H -0.453 -1.907 3.551", "H -2.168 3.009 1.339", "H 0.217 3.004 1.252", "H -1.053 3.038 -0.783", "H -4.384 0.985 1.733", "H -4.126 -0.878 3.247", "H -3.136 1.258 3.778", "H -2.560 -2.608 -0.026", "H -3.790 -0.662 -0.709", "H -2.158 -1.625 -2.175", "H 0.573 -1.581 -1.664", "H 0.315 -0.040 -3.584", "H 0.885 1.505 -4.304", "H -0.467 1.474 -3.106", "H 0.837 -3.114 -1.730", "H 3.134 -0.715 0.025", "H 4.930 0.070 -0.744", "H 3.677 0.926 -1.106", "H 1.681 -1.044 0.752", "H 2.095 -1.871 -0.564"], "the products' complex": ["Si 0.534 2.827 -0.571", "O -0.205 1.450 -0.051", "Si -1.081 0.621 1.035", "Si -1.947 2.024 2.689", "O -2.266 -0.200 0.283", "Si -3.482 -0.343 -0.817", "Si -0.197 -2.066 2.267", "O -0.084 -0.498 1.720", "O 0.334 -1.571 -1.601", "C 0.506 -0.579 -2.310", "C -0.512 -0.101 -3.304", "O 1.589 0.168 -2.258", "O 2.501 0.684 1.926", "O 2.314 -2.996 -0.318", "O 3.330 -0.444 -0.446", "H 0.097 3.956 0.287", "H 0.132 3.083 -1.972", "H 2.001 2.677 -0.480", "H -0.846 2.744 3.381", "H -2.867 3.022 2.084", "H -2.698 1.219 3.687", "H -3.277 -1.587 -1.591", "H -4.773 -0.410 -0.093", "H -3.480 0.826 -1.728", "H -1.200 -2.129 3.357", "H -0.604 -2.964 1.165", "H 1.139 -2.436 2.779", "H 2.975 0.352 2.704", "H -1.270 -0.873 -3.482", "H -0.024 0.187 -4.246", "H -0.999 0.800 -2.897", "H 1.618 0.265 1.970", "H 2.245 -0.111 -1.520", "H 3.148 -1.403 -0.310", "H 1.574 -2.554 -0.797", "H 2.689 -3.623 -0.954", "H 3.087 -0.017 0.412"]}, "run_times": ["search by a learned potential (OrbMol-v2) plus a model of solvation (37 atoms): 783 s on 32 vCPUs (AMD EPYC).", "convergence of saddles, with the descents to their ends, by B3LYP-D4 in C-PCM water, in PySCF, 2 runs (37 atoms): 1,573 to 1,783 s each on 16 vCPUs (AMD EPYC).", "relaxation of the lowest candidates by B3LYP-D4 in C-PCM water, in PySCF, 4 runs (37 atoms): 129 to 1,129 s each on 16 vCPUs (AMD EPYC).", "vibrations by B3LYP-D4 in C-PCM water, in PySCF, 10 runs (37 atoms): 712 to 1,133 s each on 32 vCPUs (AMD EPYC, Intel Xeon).", "search by a learned potential (OrbMol-v2) plus a model of solvation, 3 runs (18 to 20 atoms): 221 to 634 s each on 16 vCPUs (AMD EPYC, Intel Xeon).", "relaxation of the lowest candidates by B3LYP-D4 in C-PCM water, in PySCF, 2 runs (19 to 20 atoms): 238 to 324 s each on 8 vCPUs (AMD EPYC, Intel Xeon).", "vibrations by B3LYP-D4 in C-PCM water, in PySCF, 3 runs (18 to 20 atoms): 214 to 345 s each on 16 vCPUs (AMD EPYC).", "relaxation of the lowest candidates by B3LYP-D4 in C-PCM water, in PySCF, 3 runs (8 to 18 atoms): 30 to 246 s each on 4 vCPUs (AMD EPYC).", "search by a learned potential (OrbMol-v2) plus a model of solvation, 2 runs (8 to 9 atoms): 22 to 279 s each on 4 vCPUs (AMD EPYC).", "vibrations by B3LYP-D4 in C-PCM water, in PySCF, 2 runs (8 to 9 atoms): 50 to 58 s each on 4 vCPUs (AMD EPYC).", "def2-TZVPD single points in PySCF, in four functionals in SMD water, and in ωB97M-V also in C-PCM and a vacuum, 5 runs (37 atoms): 1,312 to 1,974 s each on 8 vCPUs (AMD EPYC, Intel Xeon).", "def2-TZVPD single points in PySCF, in four functionals in SMD water, and in ωB97M-V also in C-PCM and a vacuum, 5 runs (8 to 20 atoms): 44 to 338 s each on 4 vCPUs (AMD EPYC, Intel Xeon)."]}